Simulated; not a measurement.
{"conductor": "Al (fcc)", "boundary": "Σ29 (730)[001] symmetric tilt boundary", "disorientation_deg": 43.6, "series": ["The resistance of grain boundaries in Al (fcc): symmetric tilt about [001]", "The resistance of the Σ29 (730)[001] symmetric tilt boundary in cubic conductors"], "method": "Landauer transmission at zero bias between two semi-infinite perfect crystals, from plane-wave PAW DFT in our DFT code, in r²SCAN, PBEsol and LAK (the meta-GGA of Lebeda, Aschebrock and Kümmel), all on one structure. The junction's potential comes from a slab of 212 atoms, with about 15 Å or more of each crystal, k-points that span 38 Å or more, a Gaussian smearing of 0.1 eV and no search for lower electronic states. Each crystal's potential comes from a bulk run of its own. The plane waves fade out smoothly around 300 eV in r²SCAN, 300 eV in PBEsol and 570 eV in LAK. The conductance per area, G, is averaged over the electrons' energies at 300 K, with the atoms at rest, and is summed over 423 inequivalent k-points in r²SCAN, which the program refined. With G₁ and G₂ the perfect crystals' ballistic conductances, the specific resistance is 1/G − (1/G₁ + 1/G₂)/2, a formula that takes the arriving electrons' directions to be randomised. 1 fΩ m² is 10⁻¹⁵ Ω m². In r²SCAN, PBEsol and LAK we left out the program's second self-consistent run, at 300 K and on refined k-points.", "structure_found_by": "The clean boundary is flat, ordered and at 0 K. 1,532 trials on interatomic potentials, ranked by the learned potential PET-MAD, proposed its forms. r²SCAN relaxed the best in a periodic bicrystal, whose boundaries are about 14 Å apart, and this is the lowest that ended soundly, or the simplest that ties with it. It was then set between two perfect crystals at r²SCAN's lattice, which were held at the offset of that bicrystal's grains, and r²SCAN relaxed the 26 Å between them again, in a slab with about 7 Å or more of each.", "tests": "On 15 ordered grain boundaries in 11 conductors, 25 Å of each crystal in the slab changed the resistance by at most 0.5%. Relaxing a region about 10 Å thicker around each of those boundaries changed its resistance by at most 2%. As a second code, SIESTA with TBtrans repeated 200 of our smaller ordered boundaries in PBEsol, on the same structures and by the same formula. Of those, 95 had a guest, and 183 were drawn at random. It gave no result on 2 more. Our DFT code's whole resistance differed from SIESTA's by a median 1.3%, and by at most 20%.", "lab_check": "This method missed its lab check. As a share of what measured polycrystals show for each boundary crossed, which is itself uncertain by up to twofold, the median resistance of clean coincidence boundaries was about 90% in Al, 20% in Cu and 20% in Ni. Against less certain measurements it was about 50% in Au and 80% in Mo. Aluminium's coherent twin resisted 9 times as much as in its one measurement, in each of two programs. Earlier studies by this method missed too, as real boundaries in bulk metals resisted more than the calculated ones.", "results": {"r²SCAN": {"specific_resistance_fOhm_m2": 0.396, "conductance_per_fOhm_m2": 0.911, "perfect_crystal's_ballistic_conductance_per_fOhm_m2": 1.42, "percent_of_channels_reflected": 36.0, "program's_estimate_of_the_k_sum's_error_in_the_conductance_percent": 0.7}, "PBEsol": {"specific_resistance_fOhm_m2": 0.348, "conductance_per_fOhm_m2": 0.9868, "perfect_crystal's_ballistic_conductance_per_fOhm_m2": 1.5, "percent_of_channels_reflected": 34.4, "program's_estimate_of_the_k_sum's_error_in_the_conductance_percent": 0.7}, "LAK": {"specific_resistance_fOhm_m2": 0.411, "conductance_per_fOhm_m2": 0.8869, "perfect_crystal's_ballistic_conductance_per_fOhm_m2": 1.4, "percent_of_channels_reflected": 36.5, "program's_estimate_of_the_k_sum's_error_in_the_conductance_percent": 0.7}}, "range_across_methods_as_percent_of_their_mean": 16.4, "resistivity_that_one_such_boundary_across_a_line_every_10_nm_would_add_uOhm_cm": {"r²SCAN": 3.96, "PBEsol": 3.48, "LAK": 4.11}, "copper_calculated_likewise": {"boundary": "Σ29 (730)[001] symmetric tilt boundary", "specific_resistance_fOhm_m2": {"r²SCAN": 0.15, "PBEsol": 0.148, "LAK": 0.154}, "this_boundary's_over_that": {"r²SCAN": 2.6, "PBEsol": 2.4, "LAK": 2.7}}, "the_boundary": {"about": "In r²SCAN, for the clean boundary in the periodic bicrystal. A bond joins atoms within 3.41 Å. An atom is disturbed if its neighbours lie, as a root mean square, over a tenth of the shortest bond from their places in either grain.", "lattice_constants_A": [3.995, 3.995, 3.995], "energy_J_m2": 0.713, "excess_volume_A3_per_A2": 0.48, "repeat's_area_A2": 60.8, "the_boundary's_plane_is": "a mirror", "disturbed_atoms_per_nm2": 26.3, "net_bonds_missing_per_nm2": 14.8, "shortest_distances_A": {"bicrystal": {"Al–Al": 2.5}, "bulk": {"Al–Al": 2.82}}}, "its_electrons": {"method": "r²SCAN", "percent_reflected_at_0.15_eV_below_the_Fermi_level_at_it_and_0.15_eV_above": [36, 36, 35]}, "structure": {"repeat_in_the_plane_A": [[3.9947, 0.0, 0.0], [0.0, 15.2112, 0.0]], "lower_crystal": {"fills_the_heights_below_A": 0.765, "vectors_A": [[-3.9947, 0.0, 0.0], [0.0, -15.2112, 0.0], [1.9973, 4.4585, 0.2623]], "atoms_A": [["Al", 1.997, 0.0, 6.929]]}, "atoms_between_A": [["Al", 0.0, 3.923, 0.908], ["Al", 1.997, 8.374, 1.163], ["Al", 0.0, 12.839, 1.422], ["Al", 1.997, 2.089, 1.692], ["Al", 0.0, 6.536, 1.951], ["Al", 1.997, 10.996, 2.203], ["Al", 0.0, 0.25, 2.471], ["Al", 1.997, 4.697, 2.738], ["Al", 0.0, 9.15, 2.983], ["Al", 1.997, 13.62, 3.246], ["Al", 0.0, 2.864, 3.531], ["Al", 1.997, 7.308, 3.778], ["Al", 0.0, 11.777, 4.021], ["Al", 1.997, 1.029, 4.308], ["Al", 0.0, 5.467, 4.571], ["Al", 1.997, 9.931, 4.802], ["Al", 0.0, 14.407, 5.07], ["Al", 1.997, 3.638, 5.37], ["Al", 0.0, 8.087, 5.595], ["Al", 1.997, 12.571, 5.843], ["Al", 0.0, 1.812, 6.161], ["Al", 1.997, 6.244, 6.408], ["Al", 0.0, 10.716, 6.618], ["Al", 1.997, -0.013, 6.926], ["Al", 0.0, 4.412, 7.221], ["Al", 1.997, 8.871, 7.413], ["Al", 0.0, 13.37, 7.664], ["Al", 1.997, 2.584, 8.026], ["Al", 0.0, 7.017, 8.231], ["Al", 1.997, 11.512, 8.431], ["Al", 0.0, 0.775, 8.798], ["Al", 1.997, 5.182, 9.072], ["Al", 0.0, 9.653, 9.23], ["Al", 1.997, 14.184, 9.559], ["Al", 0.0, 3.376, 9.893], ["Al", 1.997, 7.818, 10.023], ["Al", 0.0, 12.344, 10.201], ["Al", 1.997, 1.555, 10.742], ["Al", 0.0, 5.957, 10.909], ["Al", 1.997, 10.422, 11.01], ["Al", 0.0, 14.981, 11.465], ["Al", 1.997, 4.148, 11.825], ["Al", 0.0, 8.586, 11.907], ["Al", 1.997, 13.106, 12.097], ["Al", 0.0, 2.323, 12.541], ["Al", 1.997, 6.776, 12.583], ["Al", 0.0, 11.2, 12.609], ["Al", 0.0, 13.711, 13.857], ["Al", 1.997, 0.553, 13.857], ["Al", 1.997, 9.397, 13.857], ["Al", 0.0, 4.932, 13.857], ["Al", 0.0, 11.2, 15.105], ["Al", 1.997, 6.776, 15.131], ["Al", 0.0, 2.323, 15.173], ["Al", 1.997, 13.106, 15.617], ["Al", 0.0, 8.586, 15.807], ["Al", 1.997, 4.148, 15.889], ["Al", 0.0, 14.981, 16.249], ["Al", 1.997, 10.422, 16.704], ["Al", 0.0, 5.957, 16.805], ["Al", 1.997, 1.555, 16.972], ["Al", 0.0, 12.344, 17.514], ["Al", 1.997, 7.818, 17.691], ["Al", 0.0, 3.376, 17.821], ["Al", 1.997, 14.184, 18.155], ["Al", 0.0, 9.653, 18.484], ["Al", 1.997, 5.182, 18.642], ["Al", 0.0, 0.775, 18.916], ["Al", 1.997, 11.512, 19.283], ["Al", 0.0, 7.017, 19.483], ["Al", 1.997, 2.584, 19.688], ["Al", 0.0, 13.37, 20.05], ["Al", 1.997, 8.871, 20.301], ["Al", 0.0, 4.412, 20.493], ["Al", 1.997, -0.013, 20.788], ["Al", 0.0, 10.716, 21.096], ["Al", 1.997, 6.244, 21.306], ["Al", 0.0, 1.812, 21.553], ["Al", 1.997, 12.571, 21.871], ["Al", 0.0, 8.087, 22.119], ["Al", 1.997, 3.638, 22.344], ["Al", 0.0, 14.407, 22.645], ["Al", 1.997, 9.931, 22.912], ["Al", 0.0, 5.467, 23.143], ["Al", 1.997, 1.029, 23.406], ["Al", 0.0, 11.777, 23.693], ["Al", 1.997, 7.308, 23.936], ["Al", 0.0, 2.864, 24.183], ["Al", 1.997, 13.62, 24.468], ["Al", 0.0, 9.15, 24.731], ["Al", 1.997, 4.697, 24.976], ["Al", 0.0, 0.25, 25.243], ["Al", 1.997, 10.996, 25.511], ["Al", 0.0, 6.536, 25.763], ["Al", 1.997, 2.089, 26.022], ["Al", 0.0, 12.839, 26.292], ["Al", 1.997, 8.374, 26.551], ["Al", 0.0, 3.923, 26.806]], "upper_crystal": {"fills_the_heights_above_A": 26.949, "vectors_A": [[3.9947, 0.0, 0.0], [0.0, 15.2112, 0.0], [-1.9973, -4.4585, 0.2623]], "atoms_A": [["Al", 1.997, 0.0, 20.786]]}}, "run_times": ["r²SCAN relaxation between two leads, in our DFT code (152 atoms): 32 s on 32 vCPUs (AMD EPYC).", "r²SCAN transmission in our DFT code (212 atoms): 1,292 s on 32 vCPUs (AMD EPYC 9755).", "PBEsol transmission in our DFT code (212 atoms): 733 s on 32 vCPUs (AMD EPYC).", "LAK transmission in our DFT code (212 atoms): 1,076 s on 32 vCPUs (AMD EPYC)."]}